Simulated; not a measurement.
{"formula": "K5UBr8", "space_group": "I-4", "property": "orbital make-up of the electronic states", "method": {"name": "r²SCAN+U (U = 1 eV on uranium), with Löwdin's projections of the states", "program": "dft", "known_error": "We haven't tested it with a U on an f shell, and without a U another choice of orbitals often changes a share by 10 to 60% of itself, and typically moves a centre by 0.1 eV, or by 0.3 for an early metal's d and 0.7 for a metal's p."}, "notes": ["The DFT code projects the states on free atoms' orbitals, made orthogonal by Löwdin's method, and our own script averages over energy, so counts and shares are approximate.", "A shell's centre is the mean energy of the middle 80% of its filled states, over all its element's atoms, and its marks are the means around their 10% and 90% points. Its count includes its share of the bonds, so a formally empty shell has one too.", "Energies are from the valence-band top, and states are counted down to −12 eV, or −17 for K 3p, U 6d and Br 4p. A shell may have gaps between its marks, so its centre is a mean and needn't be a level. Weight in a distant band can pull a mark far out, and the centre too.", "The U lowers the filled states of the shell that it acts on and raises the empty ones, so these figures depend on its size.", "In reality the 5f states of U are much changed by spin–orbit coupling and by correlation, which are left out, so their figures are only a rough guide.", "The shares of the highest filled and the lowest empty state are means over any states that are degenerate with them. Those within 0.3 eV can differ, since a flatter band nearby can outweigh that state.", "The rest of the states lies in shells that aren't named, such as most elements' outer s, or in no orbital, as between the atoms. Most metals' empty p shells aren't projected on, so their neighbours' counts and shares take in part of that weight.", "The d shell of U is wide enough to take in part of the neighbours' states, so its weight in the filled states can be too high.", "These states are calculated without spin–orbit coupling, which would split Br 4p.", "The remaining notes are on the crystal's structure and ground state.", "The ground state's moments on uranium are the spins alone, without the orbital moments that spin–orbit coupling brings. The real moments on uranium, and their order, may be quite different, or they may vanish.", "In our tests on UO₂, CeO₂ and CeF₃, the gap in r²SCAN+U was about 1 to 3 eV too narrow (against the measured gaps in Chen and Kaltsoyannis, J. Phys. Chem. C 126, 11426, 2022; Lukens et al., Chemical Science, 2023; and Itoh et al., Journal of Luminescence, 2009).", "r²SCAN+U can choose the wrong magnetic order, or give one to a crystal that really has none."], "caution": "The crystal's structure or ground state is in some doubt; see the notes after the results.", "structure": {"cell": {"a": 9.678, "c": 9.723}, "sites": [["K", "2a", 0, 0, 0], ["K", "8g", 0.1193, 0.2541, 0.6392], ["U", "2c", 0, 0.5, 0.25], ["Br", "8g", 0.065, 0.3293, 0.9733], ["Br", "8g", 0.069, 0.2021, 0.3145]], "relaxed_in": "r²SCAN+U (U = 1 eV on uranium)", "starting_structure": "a calculated one from the Alexandria database"}, "values": {"filled_shells": {"K 3p": {"electrons_per_atom": 6.0, "centre_eV": -13.74, "lower_mark_eV": -13.9, "upper_mark_eV": -13.6}, "U 6d": {"electrons_per_atom": 1.7, "centre_eV": null, "lower_mark_eV": null, "upper_mark_eV": -2.7}, "U 5f": {"electrons_per_atom": 3.2, "centre_eV": -0.17, "lower_mark_eV": -1.6, "upper_mark_eV": 0.0}, "Br 4p": {"electrons_per_atom": 5.6, "centre_eV": -2.86, "lower_mark_eV": -3.8, "upper_mark_eV": -1.9}}, "shares_within_0.3_eV_of_the_valence_band_top_percent": {"U 5f": 94, "Br 4p": 5, "the rest": 1}, "shares_within_0.3_eV_of_the_conduction_band_bottom_percent": {"U 5f": 92, "U 6d": 4, "Br 4p": 2, "the rest": 2}, "shares_of_the_highest_filled_state_percent": {"U 5f": 89, "Br 4p": 10, "the rest": 1}, "shares_of_the_lowest_empty_state_percent": {"U 5f": 91, "U 6d": 5, "Br 4p": 1, "the rest": 3}, "other_spins_edge_below_the_valence_band_top_eV": 1.68, "other_spins_edge_above_the_conduction_band_bottom_eV": 0.77, "top_and_bottom_have_opposite_spins": false}, "ground_state": {"method": "r²SCAN+U", "program": "dft", "energy_above_hull_meV_per_atom": 29, "magnetic_order": "ferromagnetic", "kind_of_order_is_decided_in_this_method": false}, "notes_on_the_results": {"notes": ["Part of U 6d lies far down, among the s bands, which pull its lower mark down to −15.0 eV, and can pull its centre too, which comes out at −5.01 eV, so neither is given as a value.", "The highest energy at which K 3p holds most of the states is −13.55 eV, and the next band begins 9.10 eV above that.", "The remaining notes are on the crystal's structure and ground state.", "The magnetic order is undecided, since the lowest states are too close to rank with confidence. The spins lie 8.4 Å or more apart and hardly couple, so they would be paramagnetic at all but the lowest temperatures.", "An order of the f orbitals strains the crystal by up to 0.2% and shifts atoms by up to 0.03 Å, which is averaged out in the structure that is given.", "The electrons with a U may settle in several states, and this is the lowest that a search found in this cell."]}, "run_times": {"this_property": ["r²SCAN+U single point with density of states (14 atoms, 4×4×4 k-mesh, 8×8×8 k-mesh for the density of states, spin-polarised): 6.2 min on 16 vCPUs (Intel Xeon)."]}}